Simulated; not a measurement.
{"formula": "Sr4Zr3TiO12", "space_group": "P-1", "property": "Bader charges", "method": {"name": "r²SCAN, with Bader's analysis of the density", "program": "our DFT code", "known_error": "In our tests on over 100 crystals, our DFT code's and VASP's mean charges of an element differed by 0.01 e in the median, and by about 0.3 e at most, in perchlorates, where our DFT code's match a calculation with all the electrons."}, "notes": ["A Bader charge is not an oxidation state: in a salt it's usually smaller, and in an alloy it also counts how the atoms share the space.", "Our own script averages the atoms' charges, and gives any maximum of the density on a bond between two like atoms of a non-metal or metalloid to those atoms.", "The remaining notes are on the crystal's structure and ground state.", "In a wide-gap oxide of Ti, V, Nb, Ta, Mo or W, the gap in r²SCAN is typically 0 to 15% below the measured edge of absorption, by our tests."], "structure": {"cell": {"a": 5.736, "b": 5.742, "c": 8.138, "alpha": 89.94, "beta": 89.97, "gamma": 89.94}, "sites": [["Sr", "2i", 0.0022, 0.4805, 0.7416], ["Sr", "2i", 0.4975, 0.9778, 0.7421], ["Zr", "1a", 0, 0, 0], ["Zr", "1b", 0, 0, 0.5], ["Zr", "1e", 0.5, 0.5, 0], ["Ti", "1h", 0.5, 0.5, 0.5], ["O", "2i", 0.0636, 0.9849, 0.2511], ["O", "2i", 0.2023, 0.7017, 0.9663], ["O", "2i", 0.2417, 0.7264, 0.5309], ["O", "2i", 0.2735, 0.241, 0.5287], ["O", "2i", 0.2985, 0.2022, 0.9694], ["O", "2i", 0.4424, 0.4916, 0.2592]], "relaxed_in": "r²SCAN", "starting_structure": "a calculated one from the Materials Project"}, "values": {"mean_charges_e": {"Sr": 1.62, "Zr": 2.64, "Ti": 2.36, "O": -1.4}, "mean_basin_volumes_Å3": {"Sr": 16.2, "Zr": 9.8, "Ti": 6.9, "O": 13.9}}, "ground_state": {"method": "r²SCAN", "program": "our DFT code", "energy_above_hull_meV_per_atom": 14, "magnetic_order": "none"}, "run_times": {"this_property": ["Our DFT code, r²SCAN single point with Bader charges (20 atoms, 150 k-points): 17 s on 16 vCPUs (AMD EPYC)."]}}